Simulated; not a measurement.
{"formula": "LaAu2Sn2", "space_group": "I4/mmm", "property": "Bader charges", "method": {"name": "r²SCAN, with Bader's analysis of the density", "program": "our DFT code", "known_error": "In our tests on over 100 crystals, our DFT code's and VASP's mean charges of an element differed by 0.01 e in the median, and by about 0.3 e at most, in perchlorates, where our DFT code's match a calculation with all the electrons."}, "notes": ["A Bader charge is not an oxidation state: in a salt it's usually smaller, and in an alloy it also counts how the atoms share the space.", "Our own script averages the atoms' charges, and gives any maximum of the density on a bond between two like atoms of a non-metal or metalloid to those atoms.", "Electrons between the atoms, as in an electride, count as an atom's unless the density has a maximum there.", "The values leave out spin–orbit coupling."], "caution": "The crystal's structure or ground state is in some doubt; see the notes after the results.", "structure": {"cell": {"a": 4.468, "c": 12.279}, "sites": [["La", "2a", 0, 0, 0], ["Au", "4e", 0, 0, 0.3915], ["Sn", "4d", 0, 0.5, 0.25]], "relaxed_in": "r²SCAN", "starting_structure": "a calculated one from the Alexandria database"}, "values": {"mean_charges_e": {"La": 1.7, "Au": -1.07, "Sn": 0.22}, "mean_basin_volumes_Å3": {"La": 24.0, "Au": 26.2, "Sn": 23.1}}, "ground_state": {"method": "r²SCAN", "program": "our DFT code", "energy_above_hull_meV_per_atom": 51, "magnetic_order": "none"}, "notes_on_the_results": {"notes": ["The remaining notes are on the crystal's structure and ground state.", "The crystal lies 51 meV per atom above another structure of this formula, one from our own calculations in space group P2_1/m."]}, "run_times": {"this_property": ["Our DFT code, r²SCAN single point with Bader charges (5 atoms, 800 k-points): 20 s on 4 vCPUs (Intel Xeon)."]}}